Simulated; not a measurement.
{"formula": "Hf2CoCuSn2", "space_group": "P3m1", "property": "electric field gradients and quadrupole couplings", "method": {"name": "r²SCAN", "program": "dft", "known_error": "In our tests on 74 crystals, 83 quadrupole couplings of various elements lay typically 10% from the measured ones, and within 25% four times in five, though small ones can be far off."}, "notes": ["The gradients are for atoms at rest. Vzz is the tensor's principal value of largest size. A coupling is the size of eQVzz/h, for the isotope's tabulated quadrupole moment Q (Stone, IAEA, INDC(NDS)-0833, 2021). A site's number counts its element's sites in the structure's order.", "Spin–orbit coupling is left out, which can move the gradients at and beside Hf and Sn. In our tests it moved some heavy elements' by next to nothing, and Bi's in Bi₂Se₃ by over half.", "The remaining notes are on the crystal's structure and ground state.", "r²SCAN puts the magnetic metals Cr, Fe and Co too low in energy beside many of their compounds, so one that has been made can seem unstable, most of all where that element is among its competing phases."], "caution": "Some of these results are doubtful; see the notes after them.", "structure": {"cell": {"a": 4.316, "c": 6.784}, "sites": [["Hf", "1a", 0, 0, 0], ["Hf", "1a", 0, 0, 0.479], ["Co", "1b", "1/3", "2/3", 0.1361], ["Cu", "1c", "2/3", "1/3", 0.6401], ["Sn", "1b", "1/3", "2/3", 0.7513], ["Sn", "1c", "2/3", "1/3", 0.2411]], "relaxed_in": "r²SCAN", "starting_structure": "a calculated one from the Materials Project"}, "values": {"sites": {"Hf1": {"Vzz_1e21_V_per_m2": 1.63, "asymmetry": 0.0, "isotope": "177Hf", "quadrupole_coupling_size_MHz": 133, "highest_NQR_line_MHz": 28.4}, "Hf2": {"Vzz_1e21_V_per_m2": -11.7, "asymmetry": 0.0, "isotope": "177Hf", "quadrupole_coupling_size_MHz": 954, "highest_NQR_line_MHz": 204}, "Co": {"Vzz_1e21_V_per_m2": 0.01}, "Cu": {"Vzz_1e21_V_per_m2": 0.65, "asymmetry": 0.0, "Vzz_axis": "along c (towards a neighbouring Sn)", "isotope": "63Cu", "quadrupole_coupling_size_MHz": 3.46, "highest_NQR_line_MHz": 1.73}, "Sn1": {"Vzz_1e21_V_per_m2": -0.02}, "Sn2": {"Vzz_1e21_V_per_m2": 12.6, "asymmetry": 0.0}}}, "ground_state": {"method": "r²SCAN", "program": "dft", "energy_above_hull_meV_per_atom": 9, "magnetic_order": "none"}, "notes_on_the_results": {"notes": ["By Löwdin's projections, Cu's d orbitals hold 9.69 electrons, and dxy + dx²−y² − (dxz + dyz)/2 − dz² is −0.05, with z along the axis of Vzz. These counts move charge from anions to cations, so they compare only between sites with like neighbours, and to about 0.03 electron. A positive imbalance makes Vzz more positive, but uneven p orbitals, which aren't counted, often outweigh it.", "At Hf1, Hf2, Co, Sn1 and Sn2, a coarser mesh of k-points may change the gradient by up to a quarter, or by 0.04 × 10²¹ V/m² where it is small.", "At Co the asymmetry comes out as 0.00, and 59Co's coupling and highest NQR line as 0.083 and 0.018 MHz. Only Vzz is given as a value, and it shows only that the gradient is near zero, since in a metal so small a one may be mostly the k-mesh's noise.", "At Sn1 the asymmetry comes out as 0.00. Only Vzz is given as a value, and it shows only that the gradient is near zero, since in a metal so small a one may be mostly the k-mesh's noise.", "The remaining notes are on the crystal's structure and ground state.", "The ground state's bands, in r²SCAN, touch or overlap only slightly, and that functional can close a real gap."]}, "run_times": {"this_property": ["r²SCAN single point with electric field gradients (6 atoms, 4,356 k-points): 48 s on 16 vCPUs (AMD EPYC).", "r²SCAN single point with electric field gradients (6 atoms, 2,250 k-points): 84 s on 4 vCPUs (AMD EPYC).", "r²SCAN single point (6 atoms, 972 k-points): 48 s on 4 vCPUs (AMD EPYC).", "Together these used 22 vCPU-minutes."]}}